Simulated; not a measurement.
{"formula": "Sr2FeSnO6", "space_group": "P4/mmm", "property": "Bader charges", "method": {"name": "r²SCAN+U (U = 2.5 eV on Fe), with Bader's analysis of the density", "program": "our DFT code", "known_error": "In our tests on over 100 crystals, our DFT code's and VASP's mean charges of an element differed by 0.01 e in the median, and by about 0.3 e at most, in perchlorates, where our DFT code's match a calculation with all the electrons."}, "notes": ["Sites are numbered by element in the order of the structure's list, and are given only where an element's atoms differ by 0.05 e or more.", "A Bader charge is not an oxidation state: in a salt it's usually smaller, and in an alloy it also counts how the atoms share the space.", "Our own script averages the atoms' charges, and gives any maximum of the density on a bond between two like atoms of a non-metal or metalloid to those atoms.", "Electrons between the atoms, as in an electride, count as an atom's unless the density has a maximum there.", "The values leave out spin–orbit coupling.", "The remaining notes are on the crystal's structure and ground state.", "r²SCAN+U can choose the wrong magnetic order, or give one to a crystal that really has none."], "caution": "The crystal's structure or ground state is in some doubt; see the notes after the results.", "structure": {"cell": {"a": 5.595, "c": 3.982}, "sites": [["Sr", "2e", 0, 0.5, 0.5], ["Fe", "1a", 0, 0, 0], ["Sn", "1c", 0.5, 0.5, 0], ["O", "1b", 0, 0, 0.5], ["O", "1d", 0.5, 0.5, 0.5], ["O", "4j", 0.2433, 0.2433, 0]], "relaxed_in": "r²SCAN+U (U = 2.5 eV on Fe)", "starting_structure": "a calculated one from the Alexandria database"}, "values": {"mean_charges_e": {"Sr": 1.64, "Fe": 1.99, "Sn": 2.6, "O": -1.31}, "charges_of_unlike_sites_e": {"O1": -1.2, "O2": -1.41, "O3": -1.32}, "mean_basin_volumes_Å3": {"Sr": 16.0, "Fe": 6.8, "Sn": 9.0, "O": 12.8}}, "ground_state": {"method": "r²SCAN+U", "program": "our DFT code", "energy_above_hull_meV_per_atom": 60, "magnetic_order": "ferromagnetic"}, "notes_on_the_results": {"notes": ["The remaining notes are on the crystal's structure and ground state.", "Another structure of this formula, one from the Materials Project in space group Cmmm, lies 19 meV per atom below the crystal.", "The Fe ions lie on a symmetry axis and, by a rough count from the net moment, may have their d level partly filled, and no run started from a Jahn–Teller distortion that alternates from ion to ion. So r²SCAN+U could have missed a gap that needs such a distortion, or an order of the orbitals or charges.", "The crystal comes out as a metal with its U, which suits insulators: a U favours moments, and an order of charges or orbitals that would open a gap can be missed."]}, "run_times": {"this_property": ["Our DFT code, r²SCAN+U single point with Bader charges (10 atoms, 896 k-points, spin-polarised): 22 s on 16 vCPUs (AMD EPYC)."]}}